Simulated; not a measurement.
{"formula": "YZn10Al2", "space_group": "Fmmm", "property": "optical response and colour of a metal", "method": {"name": "r²SCAN", "program": "dft", "known_error": "In our tests on 21 metals, its reflectance near 633 nm missed the measured one by 4 percentage points in the median, but by 19 to 28 in copper, TiN and AuAl₂, and in an earlier test by 38 in VN."}, "notes": ["The spectrum is that of independent particles, without local fields or spin–orbit coupling. The free electrons' damping isn't calculated, but taken as 0.1 eV. The transitions between bands are smeared by 0.1 eV, and their lifetimes, which would smooth peaks and dips, are left out.", "A reflectance is a flat surface's at normal incidence, and the colour is that of its mirror reflection in daylight. They and ε are means over polarisations. The film is free-standing and has that mean ε, and the sunlight is AM1.5G. The sphere is far smaller than the wavelength, and a value for a range is a mean over photon energy.", "The lowest plasmon is taken as the first energy at which ε₁ rises through zero with an ε₂ under 2, or under 5 if that zero is sharp. The strongest peak of energy loss can lie far higher. Over 8 eV ε₁ often grazes zero, so the plasmon can be many eV wide, and another zero could have counted. Its energy hasn't been tested against measurement."], "structure": {"cell": {"a": 5.297, "b": 12.32, "c": 12.338}, "sites": [["Y", "4a", 0, 0, 0], ["Zn", "8d", 0.25, 0, 0.25], ["Zn", "16m", 0, 0.1082, 0.389], ["Zn", "16m", 0, 0.1767, 0.178], ["Al", "8e", 0.25, 0.25, 0]], "relaxed_in": "r²SCAN", "starting_structure": "a calculated one from the Alexandria database"}, "values": {"unscreened_plasma_energy_of_free_electrons_eV": 5.13, "least_unscreened_plasma_energy_over_polarisations_eV": 4.69, "polarisation_of_plasmon_and_onset": "along a", "lowest_plasmon_eV": 13.15, "interband_onset_eV": null, "reflectance_percent": {"450 nm": 73, "550 nm": 72, "633 nm": 70, "650 nm": 69}, "permittivity_at_633_nm": {"ε1": -9.6, "ε2": 47}, "interband_ε2": {"0.5 eV": 58, "0.75 eV": 45, "1 eV": 42, "1.25 eV": 54, "1.5 eV": 55, "2 eV": 46, "3 eV": 19, "5 eV": 4.2}, "plasmonic_quality_−ε1/ε2_at_633_nm": 0.2, "colour_CIELAB": {"L*": 88, "a*": -1, "b*": -2, "C*": 2}, "sunlight_absorbed_by_an_opaque_piece_percent": 30, "daylight_through_a_10_nm_film_percent": 8, "width_of_hyperbolic_range_eV": 0.0, "absorption_of_a_small_sphere_in_water_um2_per_um3": {"400 to 700 nm": 7.0, "700 to 1350 nm": 2.6}, "mean_interband_ε2_from_800_to_2500_nm": 50}, "ground_state": {"method": "r²SCAN", "program": "dft", "energy_above_hull_meV_per_atom": 24, "magnetic_order": "none"}, "notes_on_the_results": {"notes": ["The free electrons' plasma energy is 5.13 eV (5.9 along a, 4.7 along b and 4.7 along c). The plasmon is given for light polarised along a, where the crystal conducts best. That polarisation's ε₁ first rises through zero at 1.03 eV, but with an ε₂ of 47 that is too damped to count as a plasmon. The lowest zero that is sharp, or has little loss, is the plasmon at 13.15 eV.", "Up to 8 eV, the mean ε₂ of the transitions between bands has a local peak of 56 at 1.4 eV. For light polarised along a, the ε₂ of the transitions between bands is already over 1 at 0.3 eV, the lowest energy that is looked at, so no onset is given. A clear window, in which it stays under 1 just above the plasmon, is looked for only where the plasmon lies under 5 eV.", "At 633 nm, depending on the polarisation, it reflects 74% along a, 68% along b and 67% along c, a contrast of 7 points.", "The absorption of a small sphere of it in water has no strong, clear peak between 0.5 and 5 eV, but rises to 61 μm² per μm³ by 5 eV. The sphere's plasmon needs ε₁ near −3.5 and a small ε₂.", "From 0.77 eV to 1.02 eV, ε₁ is negative for one polarisation and positive for another, and that is the widest of several such stretches. But to count as hyperbolic it has to be larger in size than ε₂ in both, and no such range is 0.05 eV wide. Within that stretch it comes nearest at 0.88 eV, where ε is −14 + 50i along a, 8.2 + 44i along b and 11 + 42i along c.", "The remaining notes are on the crystal's structure and ground state.", "The crystal's relaxation began in space group C2/m with 13 atoms in the primitive cell, and ended within 0.03 Å of the higher symmetry of space group Fmmm."]}, "run_times": {"this_property": ["r²SCAN single point with independent-particle optics (13 atoms, 375 k-points, 136 bands, k·p interpolation between the k-points): 58 s on 16 vCPUs (AMD EPYC)."]}}